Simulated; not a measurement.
{"formula": "CaLa2Rh4Ga3", "space_group": "P-4m2", "property": "orbital make-up of the electronic states", "method": {"name": "r²SCAN, with Löwdin's projections of the states", "program": "our DFT code", "known_error": "In our tests on 61 crystals, our DFT code and VASP agreed within 0.05 eV on a centre and 1 point on a share nine times in ten, but another choice of orbitals often changes a share by 10 to 60% of itself, and typically moves a centre by 0.1 eV, or by 0.3 for an early metal's d and 0.7 for a metal's p."}, "notes": ["Our DFT code projects the states on free atoms' orbitals, made orthogonal by Löwdin's method, and our own script averages over energy, so counts and shares are approximate.", "A shell's centre is the mean energy of the middle 80% of its filled states, over all its element's atoms, and its marks are the means around their 10% and 90% points. Its count includes its share of the bonds, so a formally empty shell has one too.", "Energies are from the Fermi level, and states are counted down to −12 eV, or −17 for La 5d, Ga 4s and Ga 4p. A shell may have gaps between its marks, so its centre is a mean and needn't be a level. Weight in a distant band can pull a mark far out, and the centre too.", "Densities of states are of both spins, and are converged to about 5%, except beside narrow peaks and in dips. Those at the Fermi level are averaged over about 0.1 eV, so beside a steep edge they take in its tail.", "The rest of the states lies in shells that aren't named, such as most elements' outer s, or in no orbital, as between the atoms. Most metals' empty p shells aren't projected on, so their neighbours' counts and shares take in part of that weight.", "The empty d shell of Ca is projected on for the shares, and not for the counts.", "The d shells of Ca and La are wide enough to take in part of the neighbours' states, so their weight in the filled states and at the Fermi level can be too high.", "The f shell of La is empty in the free atom, so its count is mixed in from other states, and its weight in the filled states and at the Fermi level depends much on the projection."], "values": {"filled_shells": {"La 5d": {"electrons_per_atom": 1.9, "centre_eV": -2.59, "lower_mark_eV": -6.1, "upper_mark_eV": -0.5}, "La 4f": {"electrons_per_atom": 0.2, "centre_eV": -1.82, "lower_mark_eV": -3.8, "upper_mark_eV": -0.4}, "Rh 4d": {"electrons_per_atom": 8.5, "centre_eV": -2.36, "lower_mark_eV": -3.8, "upper_mark_eV": -1.4}, "Ga 4s": {"electrons_per_atom": 1.2, "centre_eV": -6.8, "lower_mark_eV": -7.7, "upper_mark_eV": -3.1}, "Ga 4p": {"electrons_per_atom": 2.1, "centre_eV": -2.66, "lower_mark_eV": -4.2, "upper_mark_eV": -0.5}}, "states_at_the_fermi_level_per_eV_per_atom": 0.46, "mean_states_per_eV_per_atom_in_ranges_from_the_fermi_level": {"−1.5 to 0 eV": 0.49, "−0.3 to 0 eV": 0.44, "0 to 0.3 eV": 0.55, "0 to 1.5 eV": 0.71}, "shares_at_the_fermi_level_percent": {"Ga 4p": 28, "Rh 4d": 27, "La 5d": 24, "Ca 3d": 5, "Ga 4s": 3, "La 4f": 3, "the rest": 11}, "states_at_the_fermi_level_per_eV_per_atom_of_its_element": {"Ca 3d": 0.23, "La 5d": 0.55, "La 4f": 0.063, "Rh 4d": 0.31, "Ga 4s": 0.053, "Ga 4p": 0.43}}, "structure": {"cell": {"a": 4.309, "c": 10.765}, "sites": [["Ca", "1a", 0, 0, 0], ["La", "2g", 0, 0.5, 0.2732], ["Rh", "1c", 0.5, 0.5, 0.5], ["Rh", "1d", 0, 0, 0.5], ["Rh", "2g", 0, 0.5, 0.8459], ["Ga", "1b", 0.5, 0.5, 0], ["Ga", "2g", 0, 0.5, 0.6134]], "relaxed_in": "r²SCAN", "starting_structure": "a calculated one from the Alexandria database"}, "ground_state": {"method": "r²SCAN", "program": "our DFT code", "energy_above_hull_meV_per_atom": 60, "magnetic_order": "none"}, "notes_on_the_results": {"notes": ["Within 1.5 eV of the Fermi level the density of states, per eV and atom and averaged over about 0.1 eV, is highest (0.99) at the lower end of that range. Within 1.5 eV of the Fermi level it is lowest (0.29) at −0.35 eV."]}, "run_times": {"this_property": ["Our DFT code, r²SCAN single point with density of states, 2 runs (10 atoms, 256 k-points, 1,350-point k-mesh for the density of states): 37 s each on 16 vCPUs (AMD EPYC).", "Of these, the runs added for the analysis of the shells (methods run: r²SCAN) used 9.9 vCPU-minutes.", "Of these, the runs added for the analysis of the Fermi level (methods run: r²SCAN) used 9.9 vCPU-minutes.", "A calculation may also rest on runs that weren't added for it."]}}